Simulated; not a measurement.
{"formula": "GaCrV2O6", "space_group": "R3", "property": "refractive index and optical absorption", "method": {"name": "r²SCAN+U by independent particles, moved to HSE06's gap, without excitons, local fields, phonons or spin–orbit coupling", "program": "dft", "known_error": "We have no test on magnets, and in our tests on 54 other crystals with direct gaps over 1.2 eV, it missed the refractive index measured below the gap by 3% on average."}, "notes": ["The onsets share the error of HSE06's gap. In our tests on 44 magnetic insulators of 3d metals, HSE06 missed the measured gap, mostly an edge of absorption, by 0.7 eV on average, and was usually too wide.", "The remaining notes are on the crystal's structure and ground state.", "In our tests on oxides, the gap in r²SCAN with a U missed measured ones by 0.5 eV on average, and was about as often too wide as too narrow.", "r²SCAN+U can choose the wrong magnetic order, or give one to a crystal that really has none."], "caution": "Some of these results are doubtful; see the notes after them.", "values": {"refractive_index_at_long_wavelengths": 2.2, "electronic_permittivity": 4.84, "refractive_index_at_589_nm": 2.3, "refractive_index_at_589_nm_by_polarisation": {"across c": 2.32, "along c": 2.27}, "birefringence_at_long_wavelengths": 0.035, "birefringence_at_589_nm": 0.048, "abbe_number": null, "onset_of_direct_absorption_at_1_per_μm_eV": 2.66, "onset_above_band_gap_eV": 0.05, "onset_of_direct_absorption_at_10_per_μm_eV": 3.05, "direct_absorption_at_589_nm_per_μm": 0, "efficiency_of_an_ideal_solar_cell_0.5_μm_thick_by_direct_absorption_percent": 8.9}, "structure": {"cell": {"a": 5.023, "c": 13.663}, "sites": [["Ga", "3a", 0, 0, 0], ["Cr", "3a", 0, 0, 0.4925], ["V", "3a", 0, 0, 0.2905], ["V", "3a", 0, 0, 0.7952], ["O", "9b", 0.0315, 0.3586, 0.061], ["O", "9b", 0.032, 0.6729, 0.5616]], "relaxed_in": "r²SCAN+U (U = 1 eV on Cr and 1 eV on V)", "starting_structure": "a calculated one from the Alexandria database"}, "ground_state": {"method": "r²SCAN+U", "program": "dft", "energy_above_hull_meV_per_atom": 32, "magnetic_order": "ferrimagnetic"}, "notes_on_the_results": {"notes": ["Every transition is moved up by 1.52 eV, which makes the least direct gap 2.63 eV, as in HSE06. The band gap in HSE06 is 2.61 eV, and without phonons nothing is absorbed between the two.", "The transition across r²SCAN+U's least direct gap, at Γ, is weak: its Kane energy 2|p|²/m is 0.07 eV, as a mean over polarisations (0.11 across c and 0.00 along c). That is summed over the 2 transitions within about 0.03 eV of the lowest. No transition at that point up to 3.0 eV higher has a mean Kane energy of 1 eV.", "Some polarisation reaches 1 per μm at 2.64 eV, and at 2.74 eV all of them do, a spread of 0.10 eV. By axis, it is first reached at 2.64 eV across c and 2.74 eV along c.", "Up to 10 eV, the mean ε₂, smoothed by 0.1 eV, has peaks of 2.3 at 3.5 eV, 3.9 at 5.7 eV and 7.4 at 8.4 eV.", "The mean index rises by 0.1277 from 656 to 486 nm, for an Abbe number of 10.2, which doesn't count, since the crystal absorbs at or near those wavelengths.", "Sunlight (AM1.5G) offers 4.9 mA/cm² above the band gap of 2.61 eV, of which a film 500 nm thick on a mirror, with no reflection at its front, absorbs 4.2. With only the radiative loss of a perfect absorber with that gap, a film's efficiency would be 8.9%. That is as uncertain as the absorption near the edge.", "The shift exceeds the gap that it corrects, so the strength of the absorption near the edge is uncertain. Where that absorption is strong, the index is uncertain too, even at long wavelengths. In a magnet one shift for all transitions is crude, and those within an ion's own shell, which colour many such crystals, are missing.", "The remaining notes are on the crystal's structure and ground state.", "In rougher runs, whose k-points may differ, another magnetic order lies only 2.0 meV per Cr or V atom above the one that is given, and has a gap in r²SCAN+U that is about 0.4 eV wider."]}, "run_times": {"this_property": ["HSE06 single point with band energies (10 atoms, 4×4×4 k-mesh, bands at 1 k-point, spin-polarised): 29 s on 16 vCPUs (AMD EPYC).", "r²SCAN+U single point with independent-particle optics, 2 runs (10 atoms, 432 k-points, spin-polarised): 31 s (1 k-point for the optics, 28 empty bands) and 2.0 min (40 empty bands, k·p interpolation between the k-points) on 16 vCPUs (AMD EPYC).", "Together these used 49 vCPU-minutes."]}}